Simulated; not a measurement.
{"formula": "Hf3N", "space_group": "P6_322", "property": "phonon-limited electrical resistivity", "method": {"name": "Harmonic phonons and their coupling to the electrons by linear response in r²SCAN, without spin–orbit coupling, and then the Boltzmann equation, whose result our own script scales to the converged plasma energy", "program": "dft", "known_error": "In our tests it gave 0.35 to 1.6 times the measured resistivities of 37 compounds, and typically 0.85 times."}, "notes": ["The mesh of phonons stands for a supercell 11 Å wide. The electrons' smearing of 0.4 eV, with which the phonons were calculated, can hide a weak charge-density wave. For the sums over the Fermi surface, the phonons and their coupling were interpolated onto a much denser mesh.", "The resistivity that is given without an axis is the inverse of the conductivity's mean over directions, the mean free path is a mean too, and the plasma energy a root mean square.", "In our tests on 20 superconductors, λ in r²SCAN was typically 1.5 times the value inferred from experiment."], "caution": "Some of these results are doubtful; see the notes after them.", "values": {"resistivity_300K_microohm_cm": 70, "resistivity_by_axis_300K_microohm_cm": {"a": 120, "c": 39}, "resistivity_rise_300K_percent_per_K": 0.36, "resistivity_77K_microohm_cm": 13, "resistivity_of_8nm_wire_along_best_of_three_axes_300K_microohm_cm": 61, "current_weighted_mean_free_path_300K_nm": 7.1, "drude_lifetime_300K_fs": 16, "electronic_thermal_conductivity_by_wiedemann_franz_300K_W_per_m_K": 10, "plasma_energy_eV": 2.1, "plasma_energy_by_axis_eV": {"a": 1.4, "c": 3.0}, "root_mean_square_fermi_speed_1e6_m_per_s": 0.36, "states_of_both_spins_at_fermi_level_per_eV_per_atom": 0.22, "electron_phonon_coupling_lambda": 0.23, "transport_electron_phonon_coupling": 0.28, "phonon_energy_below_which_half_of_the_transport_coupling_lies_meV": 12, "phonon_energy_below_which_half_of_the_resistivity_at_77K_lies_meV": 11}, "structure": {"cell": {"a": 5.562, "c": 5.187}, "sites": [["Hf", "6g", 0.3464, 0, 0], ["N", "2c", "1/3", "2/3", 0.25]], "relaxed_in": "r²SCAN", "starting_structure": "a calculated one from the Alexandria database"}, "ground_state": {"method": "r²SCAN", "program": "dft", "energy_above_hull_meV_per_atom": 0, "magnetic_order": "none"}, "notes_on_the_results": {"notes": ["The density of states is averaged over much less than 0.1 eV, and a mean over that range differs from it.", "In μΩ cm, the resistivity is 1207 times the transport coupling, λ_tr, over the square of the plasma energy in eV, times 0.95 for how fully 300 K excites the phonons, and times 0.95 for the rest: the current favours the states that scatter least, and the bands change within kT of the Fermi level. The rise with temperature and the value at 77 K are by Ziman's formula, which at 77 K lay 10 to 80% above the full Boltzmann equation in our tests.", "The wire is a square one along c, the best of three directions at right angles, whose walls scatter every electron diffusely. Wires in other directions may differ: in our two tests on cubic metals, they gave up to 7% more in NiAl, and about twice as much in ReO₃.", "The mean free path isn't scaled to the converged plasma energy, and its convergence with the mesh for the Fermi surface wasn't checked. With an eighth of the points on the mesh for the Fermi surface, the resistivity comes out 3% lower, and changes by up to 4% along single directions, and the wire's differs by 3%. The full mesh's density of states is within 3% of the converged one. The phonons' own mesh wasn't refined. At q = (0, 0, 0.5) and q = (0.5, 0, 0.5) in the reciprocal axes of the cell that is given, where a distortion would double the primitive cell, the phonons are merely interpolated, so an instability there could be missed."]}, "run_times": {"this_property": ["r²SCAN single point, 2 runs (8 atoms): 8 s (80 k-points) and 25 s (810 k-points) on 4 vCPUs (AMD EPYC).", "r²SCAN relaxation (8 atoms, 7×7×7 k-mesh, 3 steps): 17 s on 4 vCPUs (AMD EPYC).", "r²SCAN DFPT electron–phonon coupling with its ground state, Boltzmann resistivity and Eliashberg equations (8 atoms, 324 k-points, 12-point q-mesh, 6,144-point fine k- and q-mesh): 10 min on 60 vCPUs (Intel Xeon).", "Together these used 10 vCPU-hours."]}}